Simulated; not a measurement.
{"series": "Scattering at one chosen face of each conductor, with one adsorbed Co in the cell", "what_changes": "the conductor, and with it the face", "about": "These values are gathered from the members' own records, and the series may have further members that aren't given here. A pair of members is compared in the methods that have both. The methods disagree on it if two put it in opposite orders, each by more than any stated margin, and it's otherwise too close to tell if one is within that margin. Signs are counted likewise. A percentage is null where the mean size is within the margin. Agreement between methods doesn't show that they're right.", "quantities": [{"quantity": "the defect's cross-section, in Å²", "methods_and_checks": ["Plane-wave PAW DFT in the DFT code gave the probabilities with which the face reflects each Bloch state at the Fermi level of a half-infinite crystal into each other one. Boltzmann's equation then gave what that costs a current along the face, with the crystal's own band velocities and one mean free path for all states. Nothing is fitted. Structures were relaxed in r²SCAN (with rVV10 under a sheet), in cells about 1 nm wide, but for steps and ordered layers. A learned potential first relaxed any defects and roughness, and annealed or melted any cover that was laid at random, which may have ordered. All methods share those structures. Faces and their endings were chosen by their geometry, and not by their energies. drift_lost is 0 for a face that keeps every electron's velocity along it, and 1 for a diffuse one, and it passes 1 where electrons are turned back. One minus it is the specularity that gives a thick film the same resistivity under Fuchs' boundary condition on this crystal's own Fermi surface. That isn't the one that the free-electron formula would fit, nor the share that keeps its wavevector. The added resistivity times the thickness is for one such face on a film that is much thicker than the mean free path, and doesn't depend on that path. Both are means over the current's directions in the face, unless one is named. A point defect's cross-section is the rise in drift_lost over the flat bare face's, times the area for each defect. The atoms are frozen. Left out are roughness on scales beyond the cell, any conduction by surface states or by a covering layer itself, collisions while an electron lingers at the face, and a thin film's own quantised bands. This method missed its lab check. The main method differed from 14 measured rises in resistivity of thin single-crystal films, of 6 elemental metals, by a factor of 1.8 on average (all too low), with a guessed roughness or cover and the other face diffuse. In the one magnet it was over fourfold too low. It differed from 12 measured effects of covering or roughening a face by a factor of 2.0 on average, and on differences between one metal's covers did hardly better than predicting none. Nearly all of those measurements are from one laboratory. No compound has a firm check. Earlier calculations of scattering at faces missed too. For adsorbates in eight small cells, a cutoff of 570 eV, a thicker slab and a denser self-consistent mesh each moved drift_lost by at most 1.5%, four times the summed k-points by at most 3% (but one bare face's by 7%), and a deeper and finer relaxation by at most 6%. Cells 1.5 times as wide moved it by at most 3% for four rough faces and by +13% for an oxidised one, and raised four lone adsorbates' cross-sections by 0 to 23%. A smearing of 0.2 eV can itself change a face's reflections. Quantum wave packets, in tight-binding models fitted to DFT, were run on wide unrelaxed films 4 to 10 nm thick, with a lifetime of 15 fs. Their rise over the bulk's resistivity was the following multiple of this model's for the same finite film: 1.07 to 1.4 for rough Cu(111) and Cu(100), 1.4 to 1.6 for rough Rh(111), 1.6 to 2.4 for rough Mo(100), 0.8 to 0.9 for flat Cu(111), 1.2 to 1.3 for flat Rh(111), and 1.6 to 1.9 for flat Mo(100). On flat Cu(100) they gave a rise of 2 to 4%, where this model gives under 0.5%."], "members": [{"member": "Cu(111)"}, {"member": "Al(111)"}, {"member": "Co(0001)"}, {"member": "CoAl(110)"}, {"member": "CoSi2(111), ending in Si that lies 0.77 Å above the next layer, of Co", "note": "It has one in each 147 Å². Its own record has a doubt.", "r²SCAN": 47.6, "PBEsol": 45.7, "LAK": 47.9}, {"member": "Ir(111)"}, {"member": "IrAl(110)"}, {"member": "Mo(110)"}, {"member": "NiAl(110)"}, {"member": "NiSi(010)"}, {"member": "NiSi2(111), ending in Si that lies 0.78 Å above the next layer, of Ni"}, {"member": "Rh(111)"}, {"member": "RhAl(110)"}, {"member": "Ru(0001)"}, {"member": "RuAl(110)"}, {"member": "TiSi2(001)"}]}, {"quantity": "the rise in resistivity times thickness for one defect on each nm², in µΩ cm nm", "methods_and_checks": ["Plane-wave PAW DFT in the DFT code gave the probabilities with which the face reflects each Bloch state at the Fermi level of a half-infinite crystal into each other one. Boltzmann's equation then gave what that costs a current along the face, with the crystal's own band velocities and one mean free path for all states. Nothing is fitted. Structures were relaxed in r²SCAN (with rVV10 under a sheet), in cells about 1 nm wide, but for steps and ordered layers. A learned potential first relaxed any defects and roughness, and annealed or melted any cover that was laid at random, which may have ordered. All methods share those structures. Faces and their endings were chosen by their geometry, and not by their energies. drift_lost is 0 for a face that keeps every electron's velocity along it, and 1 for a diffuse one, and it passes 1 where electrons are turned back. One minus it is the specularity that gives a thick film the same resistivity under Fuchs' boundary condition on this crystal's own Fermi surface. That isn't the one that the free-electron formula would fit, nor the share that keeps its wavevector. The added resistivity times the thickness is for one such face on a film that is much thicker than the mean free path, and doesn't depend on that path. Both are means over the current's directions in the face, unless one is named. A point defect's cross-section is the rise in drift_lost over the flat bare face's, times the area for each defect. The atoms are frozen. Left out are roughness on scales beyond the cell, any conduction by surface states or by a covering layer itself, collisions while an electron lingers at the face, and a thin film's own quantised bands. This method missed its lab check. The main method differed from 14 measured rises in resistivity of thin single-crystal films, of 6 elemental metals, by a factor of 1.8 on average (all too low), with a guessed roughness or cover and the other face diffuse. In the one magnet it was over fourfold too low. It differed from 12 measured effects of covering or roughening a face by a factor of 2.0 on average, and on differences between one metal's covers did hardly better than predicting none. Nearly all of those measurements are from one laboratory. No compound has a firm check. Earlier calculations of scattering at faces missed too. For adsorbates in eight small cells, a cutoff of 570 eV, a thicker slab and a denser self-consistent mesh each moved drift_lost by at most 1.5%, four times the summed k-points by at most 3% (but one bare face's by 7%), and a deeper and finer relaxation by at most 6%. Cells 1.5 times as wide moved it by at most 3% for four rough faces and by +13% for an oxidised one, and raised four lone adsorbates' cross-sections by 0 to 23%. A smearing of 0.2 eV can itself change a face's reflections. Quantum wave packets, in tight-binding models fitted to DFT, were run on wide unrelaxed films 4 to 10 nm thick, with a lifetime of 15 fs. Their rise over the bulk's resistivity was the following multiple of this model's for the same finite film: 1.07 to 1.4 for rough Cu(111) and Cu(100), 1.4 to 1.6 for rough Rh(111), 1.6 to 2.4 for rough Mo(100), 0.8 to 0.9 for flat Cu(111), 1.2 to 1.3 for flat Rh(111), and 1.6 to 1.9 for flat Mo(100). On flat Cu(100) they gave a rise of 2 to 4%, where this model gives under 0.5%."], "members": [{"member": "Cu(111)"}, {"member": "Al(111)"}, {"member": "Co(0001)"}, {"member": "CoAl(110)"}, {"member": "CoSi2(111), ending in Si that lies 0.77 Å above the next layer, of Co", "note": "It has one in each 147 Å². Its own record has a doubt.", "r²SCAN": 8.98, "PBEsol": 8.5, "LAK": 9.13}, {"member": "Ir(111)"}, {"member": "IrAl(110)"}, {"member": "Mo(110)"}, {"member": "NiAl(110)"}, {"member": "NiSi(010)"}, {"member": "NiSi2(111), ending in Si that lies 0.78 Å above the next layer, of Ni"}, {"member": "Rh(111)"}, {"member": "RhAl(110)"}, {"member": "Ru(0001)"}, {"member": "RuAl(110)"}, {"member": "TiSi2(001)"}]}]}